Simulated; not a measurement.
{"formula": "KF", "space_group": "Fm-3m", "property": "the electronic and static permittivities, Born charges and optical vibrations at Γ", "method": {"name": "the dielectric response, starting from the crystal as relaxed in HSEsol", "program": "our DFT code", "run_in": "HSEsol", "as_run": ["Our DFT code calculated the response to a field and the vibrations at Γ by perturbation theory in HSEsol, for the relaxed crystal."], "by_quantity": ["birefringence: HSEsol, of the electrons alone, at long wavelengths; in size", "refractive index: HSEsol, of the electrons alone, at long wavelengths"], "in_general": "Perturbation theory gives the electronic permittivity and, except in most magnets, the Born charges. Where it can't take the ground state's functional, another stands in. Harmonic vibrations give the ions' part. Against measurements, r²SCAN's electronic permittivity was typically 5% off (HSE06's 2%), at worst 31% high or 66% low, and the top frequency 3%. Across 120 crystals, r²SCAN's static permittivity was typically 4% off below 20, and 21% above. Our DFT code gives the electrons' response and force constants. A repeat uses VASP. Our own scripts take slopes where runs give only forces or Berry phases, impose symmetry and sum rules, find the modes, and apply Gonze and Lee's formulas."}, "notes": ["Our DFT code calculated the response to a field and the vibrations at Γ by perturbation theory in HSEsol, for the relaxed crystal."], "values": {"electronic_permittivity": 1.91, "static_permittivity": 5.8, "refractive_index": 1.383, "birefringence": 0, "lowest_optical_vibration_at_Γ_in_cm⁻¹": 187, "highest_vibration_at_Γ_without_the_longitudinal_shift_in_cm⁻¹": 187, "highest_vibration_at_Γ_with_the_longitudinal_shift_in_cm⁻¹": 325}, "structure": {"cell": {"a": 5.284}, "sites": [["K", "4a", 0, 0, 0], ["F", "4b", 0.5, 0.5, 0.5]], "relaxed_in": "HSEsol", "starting_structure": "a measured one from the Crystallography Open Database"}, "notes_on_the_results": {"notes": ["Electronic permittivity ε∞, with the ions held: 1.91. Well below the gap and above the vibrations, the mean gives a refractive index of 1.383.", "Born charges in e, as means over directions: K +1.14, F −1.14.", "Static permittivity, with the ions free and the cell held: 5.79. The ions' part comes from the vibration at 187 cm⁻¹, whose kinetic energy is 67% F and 33% K.", "Optical vibrations at Γ, without the longitudinal shift, in cm⁻¹: 187* (×3). Those marked * are infrared-active. With the field that a long polar wave brings, the highest frequency in any direction is 325 cm⁻¹."]}, "run_times": {"this_calculation": ["Our DFT code, HSEsol DFPT Γ-point phonons with their ground state (2 atoms, 6×6×6 k-mesh): 12 s on 16 vCPUs (Intel Xeon).", "Our DFT code, HSEsol single point (2 atoms, 4×4×4 k-mesh): 2 s on 16 vCPUs (Intel Xeon).", "Our DFT code, HSEsol DFPT permittivity and Born charges with their ground state (2 atoms, 4×4×4 k-mesh): 3 s on 16 vCPUs (Intel Xeon).", "Together these used 4.5 vCPU-minutes."]}}